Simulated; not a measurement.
{"formula": "RbAuZrTe3", "space_group": "P2_1/m", "property": "band gap", "method": {"name": "HSE06, without phonons or spin–orbit coupling, but for the values that name the coupling", "program": "dft", "known_error": "In our tests on 27 semiconductors to which it gave under 1 eV, HSE06 missed the measured gap by 0.2 eV on average."}, "notes": ["HSE06's band edges were sought on its k-mesh, at points where the ground state's bands lie at or near their edges, and where its own levels pointed to a narrower gap. So a place that symmetry doesn't fix is usually taken from those bands, and is only rough.", "The change that spin–orbit coupling makes to the gap is from HSE06 made self-consistent with it.", "In our tests on 16 gaps under 4 eV, HSE06 with the coupling was 0.2 eV narrower than measured on average, and it can be 1 eV narrower in an ionic crystal.", "Coordinates of k are in the reciprocal axes of the conventional cell.", "The remaining notes are on the crystal's structure and ground state.", "The ground state's two gaps alone don't show whether spin–orbit coupling has inverted the bands."], "caution": "Some of these results are doubtful; see the notes after them.", "structure": {"cell": {"a": 8.987, "b": 4.203, "c": 10.866, "beta": 112.52}, "sites": [["Rb", "2e", 0.239, 0.25, 0.2134], ["Au", "2e", 0.4159, 0.25, 0.8898], ["Zr", "2e", 0.7974, 0.25, 0.3281], ["Te", "2e", 0.4114, 0.25, 0.6384], ["Te", "2e", 0.7609, 0.25, 0.0576], ["Te", "2e", 0.9544, 0.25, 0.6262]], "relaxed_in": "r²SCAN+rVV10", "starting_structure": "a calculated one from the Alexandria database"}, "values": {"band_gap_eV": 0.47, "gap_type": "indirect", "valence_top_at": "Γ", "conduction_bottom_at": "zone-boundary point k = (0, 0, 0.5)", "least_direct_gap_eV": 0.59, "least_direct_gap_at": "near k = (0.01, 0, −0.15)", "band_gap_with_spin_orbit_eV": 0.36, "least_direct_gap_with_spin_orbit_eV": 0.49}, "ground_state": {"method": "r²SCAN+rVV10", "program": "dft", "energy_above_hull_meV_per_atom": 0, "band_gap_eV": 0.16, "band_gap_with_spin_orbit_eV": 0.07, "magnetic_order": "none"}, "notes_on_the_results": {"notes": ["In so narrow a gap the coupling may have inverted the bands, which this calculation doesn't check."]}, "run_times": {"this_property": ["HSE06 single point with band energies, 3 runs (12 atoms, 48 k-points): from 35 s (bands at 10 k-points) to 70 s (bands at 11 k-points) on 32 vCPUs (Intel Xeon), summing to 2.4 min.", "HSE06 single point with band energies, 6 runs (12 atoms): from 9 s (12 k-points, bands at 4 k-points) to 41 s (30 k-points, bands at 14 k-points) on 16 vCPUs, summing to 2.4 min.", "HSE06+SOC single point with band energies, 3 runs (12 atoms, 30 k-points): from 4.7 min (bands at 1 k-point) to 8.6 min (bands at 13 k-points) on 16 vCPUs (Intel Xeon), summing to 21 min.", "Together these used 7.6 vCPU-hours."]}}